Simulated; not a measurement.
{"formula": "La4Mg3Co", "space_group": "P4/mmm", "property": "plasma frequency and Fermi velocity", "method": {"name": "r²SCAN", "program": "The DFT code and BoltzTraP2 26.3.1", "known_error": "In our tests on 28 metals, its plasma frequencies missed the measured ones by 13% in the median and were mostly too high, most of all in the magnets Fe and FeSn, at 1.7 and 2.6 times the measured."}, "notes": ["BoltzTraP2 interpolated the bands from 225 irreducible k-points. The sums over the Fermi surface are at 300 K, without spin–orbit coupling. The plasma frequency is Drude's, unscreened. All electrons are taken to have one mean free path λ, which isn't calculated. Correlations that make electrons heavier are left out.", "These are the figures of the magnetic order that is given, and can change much with that order.", "The remaining notes are on the crystal's structure and ground state.", "r²SCAN puts the magnetic metals Cr, Fe and Co too low in energy beside many of their compounds, so one that has been made can seem unstable, most of all where that element is among its competing phases.", "r²SCAN can give a metal moments that are too large, or that the real one lacks, and can choose the wrong order."], "caution": "The crystal's structure or ground state is in some doubt; see the notes after the results.", "values": {"plasma_frequency_eV": 2.89, "rms_fermi_velocity_1e5_m_per_s": 3.58, "resistivity_times_mean_free_path_1e-16_ohm_m2": 22.9, "lowest_plasma_frequency_eV": 2.11, "highest_plasma_frequency_eV": 3.22, "resistivity_times_mean_free_path_along_best_axis_1e-16_ohm_m2": 18.3, "resistivity_times_mean_free_path_along_worst_axis_1e-16_ohm_m2": 45.7, "spin_polarisation_of_current_percent": 26}, "structure": {"cell": {"a": 3.754, "c": 16.697}, "sites": [["La", "2g", 0, 0, 0.1314], ["La", "2g", 0, 0, 0.4001], ["Mg", "1c", 0.5, 0.5, 0], ["Mg", "2h", 0.5, 0.5, 0.2621], ["Co", "1d", 0.5, 0.5, 0.5]], "relaxed_in": "r²SCAN", "starting_structure": "a guess, made by putting other elements into a known structure and scaling its cell"}, "ground_state": {"method": "r²SCAN", "program": "dft", "energy_above_hull_meV_per_atom": 41, "magnetic_order": "ferromagnetic", "kind_of_order_is_decided_in_this_method": false}, "notes_on_the_results": {"notes": ["The plasma frequency is 3.22 eV in the ab plane and 2.11 along c, with a root mean square of 2.89.", "The resistivity times λ is 18.3 × 10⁻¹⁶ Ω m² in the ab plane and 45.7 along c, with a harmonic mean of 22.9.", "The mean plasma frequency is 2.29 eV for the majority spin and 1.77 eV for the minority spin, which add in squares. In these sums the two spins have 0.43 and 0.31 states per eV and atom, with root-mean-square velocities of 3.73 and 3.36 × 10⁵ m/s. With one relaxation time, the current's spin polarisation is 26%, in favour of the majority spin.", "The remaining notes are on the crystal's structure and ground state.", "The magnetic order is undecided, since the lowest states are too close to rank with confidence."]}, "run_times": {"this_property": ["r²SCAN single point with band energies, 5 runs (8 atoms, 392 k-points, spin-polarised): from 21 s (bands at 44 k-points) to 49 s (bands at 320 k-points) on 16 vCPUs (AMD EPYC), summing to 2.8 min.", "BoltzTraP2, band interpolation and Boltzmann transport, 3 runs (8 atoms): from 5 s (13 bands, 44 irreducible k-points) to 5 s (13 bands, 225 irreducible k-points) on 4 vCPUs (Intel Xeon), summing to 15 s.", "Together these used 46 vCPU-minutes."]}}